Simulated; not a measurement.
{"formula": "Sr3Y(BO3)3", "space_group": "R-3", "property": "spin–orbit splittings at the band edges", "method": {"name": "r²SCAN with spin–orbit coupling", "program": "dft", "known_error": "In our tests on 11 semiconductors with no atom heavier than tellurium, r²SCAN's split-off energies were typically 5% under the measured ones (in Carrier and Wei, arXiv:cond-mat/0403409), while its gaps are usually too narrow, and its spin splittings have had only one test against measurement (Sakano et al., arXiv:1205.3005)."}, "notes": ["The bands, and so the gap, were made self-consistent with spin–orbit coupling, with no atom moved.", "The crystal has an inversion, which with time reversal keeps every level twofold, so no band's spins are split.", "Coordinates of k are in the reciprocal axes of the conventional cell.", "The remaining notes are on the crystal's structure and ground state.", "The gap in r²SCAN is typically 20 to 30% too narrow, by our tests."], "values": {"r²SCAN_gap_without_the_coupling_eV": 5.35, "r²SCAN_gap_with_the_coupling_eV": 5.35, "valence_top_at": "near k = (0.67, −0.5, 0.17)", "conduction_bottom_at": "Γ", "valence_spin_splitting_meV": 0, "valence_spin_splitting_coefficient_α_eV_Å": 0, "conduction_spin_splitting_meV": 0, "conduction_spin_splitting_coefficient_α_eV_Å": 0}, "structure": {"cell": {"a": 12.372, "c": 9.382}, "sites": [["Sr", "18f", 0.0418, 0.4647, 0.3132], ["Y", "3a", 0, 0, 0], ["Y", "3b", 0, 0, 0.5], ["B", "18f", 0.0561, 0.2013, 0.2378], ["O", "18f", 0.0068, 0.7408, 0.8072], ["O", "18f", 0.0465, 0.8797, 0.1443], ["O", "18f", 0.0584, 0.1763, 0.3816]], "relaxed_in": "r²SCAN", "starting_structure": "a calculated one from the Materials Project"}, "ground_state": {"method": "r²SCAN", "program": "dft", "energy_above_hull_meV_per_atom": 7, "magnetic_order": "none"}, "notes_on_the_results": {"notes": ["Without the coupling, neither edge is a threefold level that lies clear of the other bands, so no split-off energy is given."]}, "run_times": {"this_property": ["r²SCAN+SOC single point with band energies (32 atoms, 3×3×3 k-mesh, with a search for the band edges over many further k-points): 19 s on 16 vCPUs (Intel Xeon)."]}}